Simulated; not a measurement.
{"formula": "MnAu5Sb", "space_group": "P4/mmm", "property": "Mössbauer parameters", "of": {"nucleus": "121Sb"}, "method": {"name": "r²SCAN", "program": "dft", "known_error": "In our tests its isomer shifts missed 16 measured ones by 0.5 mm/s on average, and its quadrupole couplings missed 83 measured ones of various elements, three of them Sb's, by 10% in the median."}, "notes": ["The parameters are for atoms at rest. Velocities are for the γ ray of 37.13 keV. The coupling is eQVzz, for the ground level's tabulated quadrupole moment Q of −543 mb (Stone, IAEA, INDC(NDS)-0833, 2021).", "The hyperfine field rests on the calculated magnetic order, leaves out its orbital and dipolar parts, and isn't given as a value. At Sb in Pd₂MnSb it was 15% too large (Phys. Rev. C 13, OSTI 7362589).", "The isomer shift is against InSb, from the density at the nucleus by a straight line that is fitted to the measured shifts of 16 sites. In our tests that line put InSb itself at +0.47 mm/s, and not at zero. How well it ranks similar crystals hasn't been tested.", "Spin–orbit coupling is left out, which can move the gradients at and beside Au and Sb. In our tests it moved some heavy elements' by next to nothing, and Bi's in Bi₂Se₃ by over half.", "The gradients are those of the magnetic state, whose order, uneven filling of the orbitals or slight distortion can give a site a gradient or an asymmetry that the structure's symmetry forbids.", "The remaining notes are on the crystal's structure and ground state.", "r²SCAN can give a metal moments that are too large, or that the real one lacks, and can choose the wrong order."], "caution": "The crystal's structure or ground state is in some doubt; see the notes after the results.", "values": {"sites": {"Sb": {"isomer_shift_mm_per_s": -2.31, "quadrupole_coupling_mm_per_s": -3.74, "Vzz_1e21_V_per_m2": 8.53, "asymmetry": 0.07, "Vzz_axis": "along c", "contact_hyperfine_field_T": null}}}, "structure": {"cell": {"a": 4.092, "c": 8.156}, "sites": [["Mn", "1a", 0, 0, 0], ["Au", "1c", 0.5, 0.5, 0], ["Au", "4i", 0, 0.5, 0.2485], ["Sb", "1d", 0.5, 0.5, 0.5]], "relaxed_in": "r²SCAN", "starting_structure": "a calculated one from the Alexandria database"}, "ground_state": {"method": "r²SCAN", "program": "dft", "energy_above_hull_meV_per_atom": 84, "magnetic_order": "antiferromagnetic"}, "notes_on_the_results": {"notes": ["At Sb the calculation gives a contact hyperfine field of zero.", "By Löwdin's projections, Sb's valence shell holds 1.87 s and 3.51 p electrons, of which the p orbital along the axis of Vzz holds 1.12 electrons, and the two across it 1.19 each on average. These counts move charge from anions to cations, so they compare only between sites with like neighbours, and to about 0.03 electron. In our tests an imbalance of under 0.2 electron followed the gradient poorly. In a few test crystals an s electron was worth about −19 mm/s of shift, and a p electron +1.", "The remaining notes are on the crystal's structure and ground state.", "In its magnetic order, a distortion strains the crystal by up to 0.2%, which is averaged out in the structure that is given."]}, "run_times": {"this_property": ["r²SCAN single point with electric field gradients, 2 runs (14 atoms, spin-polarised): 32 s (350 k-points) and 50 s (720 k-points) on 16 vCPUs (AMD EPYC).", "r²SCAN single point (14 atoms, 360 k-points, spin-polarised): 44 s on 16 vCPUs (AMD EPYC).", "Together these used 34 vCPU-minutes."]}}